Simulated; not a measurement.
{"formula": "AlOF", "space_group": "Pnma", "property": "lattice thermal conductivity", "of": {"temperature_K": 600}, "method": {"name": "the phonons' Boltzmann equation with three-phonon, four-phonon and isotope scattering, and wave-like tunnelling between branches, on forces from r²SCAN", "program": "The DFT code, phono3py 4.13 and FourPhonon 1.3, with our own scripts for the force constants", "known_error": "In our test of r²SCAN near 300 K on 44 crystals that are bonded in three dimensions, it lay typically 13% above single crystals' measured values and 50% above polycrystals', and one in ten was off by a factor of 2."}, "notes": ["The crystal is taken as perfectly ordered, and any mixing of its elements on one kind of site, as in a solid solution, would usually lower the conductivity, and greatly if their masses differ widely.", "The conductivity is a mean over directions, for the perfect lattice as it is at 0 K, whether or not that survives to this temperature.", "The force constants were fitted to the forces in 40 randomly displaced supercells, with Born charges found by perturbation theory with r²SCAN.", "The strongest bonds set the cubic forces' share, which says little of a loosely held atom.", "The carriers' medians are weighted by the heat that each mode carries, and that of the free path needn't be the product of the other two. These medians follow whichever modes still carry the heat, so more scattering can raise them.", "Branches are counted from the lowest at each wavevector.", "The phonons' mesh has 175 wavevectors, and a listed mode's share of the heat is that of all its equivalent wavevectors together. The modes nearest Γ also stand for the longer waves that the mesh misses, so their shares, and those of the lowest frequencies, depend on the mesh. The four-phonon rates are sampled at random, so the lifetime and share of a mode that is scattered mostly that way can be far off.", "Tunnelling between branches is in the conductivity, and is left out of the shares of the heat and of the medians.", "An element's sites are numbered in the order in which the structure lists them.", "Wavevectors q are in the reciprocal axes of the conventional cell.", "The remaining notes are on the crystal's structure and ground state.", "The gap in r²SCAN is typically 20 to 30% too narrow, by our tests."], "values": {"conductivity_W_per_m_K": 3.6, "conductivity_by_axis_W_per_m_K": {"a": 4.1, "b": 3.5, "c": 3.4}, "isotopically_pure_conductivity_W_per_m_K": 3.7, "conductivity_in_100_nm_grains_W_per_m_K": 3.3, "conductivity_by_axis_within_one_100_nm_grain_W_per_m_K": {"a": 3.7, "b": 3.2, "c": 3.0}, "frequency_below_which_heat_is_carried_in_100_nm_grains_cm-1": {"50%": 133, "90%": 533}, "percent_of_heat_by_the_lowest_three_branches_in_100_nm_grains": 47, "lattice_thermal_diffusivity_mm2_per_s": 1.0, "isochoric_heat_capacity_MJ_per_m3_K": 3.6, "heat_carriers": {"median_free_path_nm": 6.0, "median_speed_km_per_s": 3.9, "median_lifetime_ps": 1.7, "percent_of_heat_capacity_that_carries_half_the_heat": 0.92}, "frequency_below_which_heat_is_carried_cm-1": {"50%": 102, "90%": 503}, "percent_of_heat_by_frequency_cm-1": {"0 to 100": 48, "100 to 200": 19, "200 to 300": 9, "300 to 400": 7, "400 to 500": 6, "500 to 600": 4, "600 to 700": 3, "over 700": 4}, "percent_of_heat_by_branch": {"1": 13, "2": 29, "3": 12, "4": 3, "5": 1, "6": 2, "7 to 108": 40}, "modes_that_carry_the_most_heat": [{"branch": 2, "at": "q = (1/5, 0, 1/7)", "equivalent_wavevectors": 4, "frequency_cm-1": 52, "speed_km_per_s": 4.2, "lifetime_ps": 16, "percent_of_heat": 5.1}, {"branch": 2, "at": "q = (1/5, 1/5, 0)", "equivalent_wavevectors": 4, "frequency_cm-1": 55, "speed_km_per_s": 5.0, "lifetime_ps": 11, "percent_of_heat": 4.2}, {"branch": 1, "at": "q = (0, 1/5, 1/7)", "equivalent_wavevectors": 4, "frequency_cm-1": 56, "speed_km_per_s": 4.5, "lifetime_ps": 9.0, "percent_of_heat": 3.3}, {"branch": 2, "at": "q = (1/5, 0, 0)", "equivalent_wavevectors": 2, "frequency_cm-1": 36, "speed_km_per_s": 4.8, "lifetime_ps": 13, "percent_of_heat": 2.6}, {"branch": 3, "at": "q = (1/5, 0, 0)", "equivalent_wavevectors": 2, "frequency_cm-1": 61, "speed_km_per_s": 7.7, "lifetime_ps": 4.9, "percent_of_heat": 2.4}, {"branch": 2, "at": "q = (0, 1/5, 0)", "equivalent_wavevectors": 2, "frequency_cm-1": 39, "speed_km_per_s": 4.9, "lifetime_ps": 11, "percent_of_heat": 2.4}, {"branch": 2, "at": "q = (0, 0, 1/7)", "equivalent_wavevectors": 2, "frequency_cm-1": 47, "speed_km_per_s": 4.7, "lifetime_ps": 8.6, "percent_of_heat": 2.4}, {"branch": 2, "at": "q = (1/5, 1/5, 1/7)", "equivalent_wavevectors": 8, "frequency_cm-1": 67, "speed_km_per_s": 4.7, "lifetime_ps": 3.2, "percent_of_heat": 2.2}], "heat_capacity_weighted_anharmonic_linewidth_percent_of_frequency": 3.9, "cubic_forces_at_classical_thermal_displacements_percent_of_harmonic": 19, "four_phonon_percent_of_heat_carrying_phonons_scattering": 18, "tunnelling_percent_of_conductivity": 35}, "structure": {"cell": {"a": 8.994, "b": 8.518, "c": 4.834}, "sites": [["Al", "4c", 0.0735, 0.25, 0.1205], ["Al", "8d", 0.1329, 0.573, 0.4397], ["O", "4c", 0.2644, 0.25, 0.0423], ["O", "8d", 0.0155, 0.0849, 0.3013], ["F", "4c", 0.4781, 0.25, 0.7034], ["F", "8d", 0.2472, 0.5588, 0.1272]], "relaxed_in": "r²SCAN", "starting_structure": "a calculated one from the Materials Project"}, "ground_state": {"method": "r²SCAN", "program": "dft", "energy_above_hull_meV_per_atom": 35, "magnetic_order": "none"}, "notes_on_the_results": {"notes": ["The conductivity would be 17% higher without four-phonon scattering, and unchanged in the relaxation-time approximation.", "Our own correction for the longest sound waves, which phono3py's mesh samples poorly, gives 9% of the conductivity.", "The grains' walls are taken to scatter every phonon. The conductivity in grains includes 1.3 W/(m K) of tunnelling, which was calculated again with the walls' scattering added to the modes' widths. The values by axis within one grain include tunnelling.", "Tunnelling isn't calculated again for the mean values without four-phonon scattering and with one isotope of each element, but is held at 1.3 W/(m K).", "By the fitted force constants, the lowest optical mode at Γ is 112 cm⁻¹, with 47% of its kinetic energy on Al (44% on Al2), 39% on F (25% on F1 and 14% on F2) and 14% on O (14% on O2); and the lowest mode of the waves that double the cell, at q = (0, 1/2, 0), is 70 cm⁻¹, moving the atoms mostly along c, with 46% of its kinetic energy on Al (37% on Al2), 32% on F (19% on F2 and 12% on F1) and 22% on O (16% on O2). A mode can be low because its atoms are heavy, so these shares needn't show which atom is held most loosely.", "A separate calculation of its harmonic spectrum, by frozen waves, found no imaginary mode at its own wavevectors."]}, "run_times": {"this_property": ["Drawing of randomly displaced supercells: 3 s on 4 vCPUs (AMD EPYC).", "r²SCAN single point, 44 runs: from 7 s (180 atoms, 1 k-point) to 20 s (180 atoms, 4 k-points) on 16 vCPUs, summing to 9.6 min.", "r²SCAN DFPT permittivity and Born charges with their ground state (36 atoms, 24 k-points, further k-points of its own for the field's response): 4 s on one H100 GPU.", "phono3py and FourPhonon, phonon Boltzmann transport with three-phonon scattering and randomly sampled four-phonon processes, after a fit of force constants to given forces (36 atoms, 175 three-phonon q-points): 6.1 min on 16 vCPUs (AMD EPYC).", "Together these used 4.2 vCPU-hours and 4 s of an H100."]}}